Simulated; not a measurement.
{"material": "amorphous SiO₂/largely crystalline HfO₂ with an oxide layer of 50% B and 50% V", "family": "dipole layers between amorphous silica and largely crystalline hafnia", "design": {"dopant": "B", "codopant": "V", "share": 50}, "added_cations_1e14_per_cm2": {"B": 3.63, "V": 3.63}, "method": "Learned potentials made this structure. NEP89 quenched the two films, and PET-MAD relaxed them, and then, with every mass set to 25 u, melted the middle of the stack at 5000 K, held it at 3200 K for 4.5 ps, cooled it to 1400 K in 9 ps and then to 100 K, and relaxed it. r²SCAN at 500 eV (PAW, Γ point, dipole correction) then relaxed it for up to 12 steps, towards 0.12 eV/Å. Atoms tagged 0 stayed where the potentials put them, and those tagged 2 moved as one body. The undoped stacks' and crystalline oxides' values were calculated beforehand in the DFT code, with the same PAW files. A threshold shift is the vacuum step of a blank, which is the same stack with a layer of HfO₂, less this stack's.", "check_against_measurements": "This method missed its check: for six elements, differences between mean shifts were 0.32 V off, where 0.25 was allowed and predicting no change gives 0.44. That supports a large change's direction, and not its size. The other quantities are unchecked. No measured shift was compared for B. No measured shift was compared for V.", "limits": "There is no silicon channel, gate metal or fixed charge, and the layer was put at the interface by hand. The potentials have no explicit long-range electrostatics. PET-MAD's energies favour large dipoles more than r²SCAN's do, so it probably exaggerates differences between layers. The slab's free faces can set its gap. The melt's height is fixed by an assumed volume for each oxide, which the added thickness mostly repeats.", "note": "This is one small glass. Its step scatters from glass to glass by 0.6 to 1.2 V, depending on the layer, so only the mean of many is a prediction. A state's shares are as the DFT code divides it among the atoms, and another division would give other shares.", "zero_of_the_shifts": "The blank only adds HfO₂ to HfO₂, which should shift nothing, yet its vacuum step lies 0.26 ± 0.05 V from that of the stack with no layer, for an unknown cause. So the zero of these shifts is unsure by about that much, and those from the blank were mostly more negative than the measured ones. This layer's mean shift is negative from the blank and positive from the stack with no layer, so the calculation doesn't show which way it moves a threshold.", "threshold_shift_of_all_cells_V": {"mean": -0.164, "standard_error": 0.074, "cells": 119, "mean_from_the_stack_with_no_layer": 0.111}, "r2SCAN": {"vacuum_step_hafnia_less_silica_eV": -1.374, "slab_gap_eV": 2.134, "highest_filled_state_shares": {"O": 0.95, "Si": 0.04, "Hf": 0.01, "B": 0.0, "V": 0.0}, "lowest_empty_state_shares": {"O": 0.27, "Si": 0.0, "Hf": 0.02, "B": 0.0, "V": 0.7}, "threshold_shift_V": -0.044, "largest_force_left_eV_per_angstrom": 0.086, "dopants": {"B": {"effective_coordination_number": 2.98, "oxygen_bond_angstrom": 1.369, "share_of_its_oxygens_on_Si": 0.33, "share_of_its_oxygens_on_Hf": 0.58}, "V": {"effective_coordination_number": 3.73, "oxygen_bond_angstrom": 1.714, "share_of_its_oxygens_on_Si": 0.2, "share_of_its_oxygens_on_Hf": 0.53}}, "Si_O_Si_bridges": 41, "oxygens_on_one_Si": 14, "O_O_bonds": 0}, "structure_from_the_learned_potentials": {"cell_angstrom": [10.5, 10.5, 30.0], "elements": "O O O O O O Si O O O O O Si Si O O Si O O Si O O Si Si O O O Si O Si Si O O O O O Si O O O Si O O Si Si Si O Si Si Si Si Si O O Si Si O O O O O Si O O Si O O O O O O O Hf O Hf Hf O Hf Hf Hf O Hf O O O O O O O Hf Hf O Hf Hf O O O O Hf O O O Hf O O O O Hf O O O O O Hf O O O Hf Hf Hf O Hf O O O Hf Hf O O O O O O O O O O Hf Hf O O O Hf O O B O O V O V O O O O O O B O B O V O V O O B O", "tags": "110111010000111101000011111101010110011010100010111110011111100110000001211121212222122121212111212211212112111221112111122221221122122221211122111111111111111111111111", "positions_angstrom": [[8.803, 3.941, 11.066], [4.296, 3.968, 12.654], [5.738, 10.232, 6.596], [3.062, 4.562, 15.312], [8.861, 7.366, 14.716], [3.853, 10.11, 10.894], [6.43, 6.566, 7.824], [0.141, 7.399, 12.586], [1.25, 0.537, 7.709], [0.655, 1.933, 5.589], [3.642, 8.702, 7.034], [6.142, 5.999, 9.346], [5.97, 5.92, 15.621], [5.162, 6.914, 10.295], [10.05, 1.366, 9.366], [2.429, 1.964, 12.71], [0.728, 7.141, 8.225], [2.152, 1.614, 9.831], [9.621, 7.134, 5.679], [8.644, 1.46, 8.564], [10.139, 5.967, 7.983], [3.02, 0.403, 5.916], [5.249, 5.271, 12.655], [6.353, 1.308, 12.95], [6.771, 5.261, 12.092], [4.966, 5.406, 16.835], [8.818, 6.616, 10.906], [9.905, 6.588, 13.824], [0.461, 9.756, 5.484], [5.089, 9.395, 11.698], [0.999, 1.764, 8.746], [4.494, 6.179, 11.549], [2.16, 6.698, 7.573], [0.679, 7.387, 9.865], [6.74, 2.551, 11.987], [4.944, 6.432, 7.11], [1.363, 0.512, 6.093], [7.646, 2.338, 9.474], [6.278, 10.391, 12.156], [7.773, 0.113, 8.337], [3.626, 0.916, 9.945], [8.379, 9.39, 6.167], [6.947, 3.898, 18.477], [7.14, 9.61, 7.224], [4.124, 10.233, 6.974], [3.674, 7.267, 7.745], [1.631, 5.836, 17.14], [10.28, 2.947, 6.574], [10.086, 7.654, 11.066], [8.36, 5.314, 11.792], [9.67, 10.478, 12.102], [8.039, 2.531, 11.03], [0.686, 5.924, 14.628], [0.056, 8.493, 7.63], [9.87, 8.713, 6.177], [3.942, 2.438, 12.382], [9.046, 10.086, 13.55], [9.609, 9.219, 11.072], [5.26, 5.84, 14.159], [9.17, 5.312, 13.175], [10.091, 8.436, 16.644], [9.252, 5.818, 6.626], [8.962, 2.128, 7.112], [5.859, 8.276, 10.828], [0.649, 8.917, 17.676], [9.746, 4.379, 5.983], [3.961, 7.389, 9.34], [6.796, 8.162, 7.888], [7.65, 5.815, 7.032], [4.055, 0.388, 8.467], [0.745, 3.134, 7.889], [8.827, 1.243, 11.586], [5.33, 6.657, 22.986], [8.612, 4.237, 20.692], [7.206, 8.042, 20.146], [0.42, 8.754, 20.561], [5.329, 2.773, 24.46], [8.092, 8.278, 16.351], [3.58, 4.069, 24.09], [1.707, 1.081, 17.623], [1.83, 2.774, 24.462], [7.081, 9.32, 24.087], [0.08, 0.29, 22.701], [7.08, 2.819, 22.505], [9.275, 3.101, 15.894], [5.332, 8.025, 24.457], [5.33, 10.465, 24.512], [2.202, 9.54, 20.481], [3.578, 2.818, 22.505], [1.74, 5.864, 19.167], [3.58, 9.32, 24.087], [6.949, 6.67, 18.763], [7.078, 4.069, 24.089], [0.185, 3.123, 20.394], [5.397, 2.809, 16.266], [5.268, 4.173, 20.439], [3.58, 0.291, 22.698], [2.886, 7.481, 15.177], [8.828, 6.655, 22.988], [0.083, 8.07, 22.501], [3.561, 1.245, 18.968], [1.777, 1.83, 20.95], [0.08, 9.317, 24.088], [2.007, 4.278, 20.371], [3.581, 5.542, 22.7], [8.909, 9.343, 20.598], [5.319, 9.388, 20.049], [1.829, 6.655, 22.985], [7.217, 4.885, 15.679], [8.688, 1.512, 17.41], [6.775, 1.25, 19.076], [8.83, 8.024, 24.458], [8.829, 10.466, 24.516], [6.932, 2.94, 20.344], [5.249, 1.7, 20.909], [4.486, 9.778, 15.308], [0.081, 2.817, 22.507], [7.402, 3.21, 16.661], [8.655, 0.292, 19.081], [3.515, 2.816, 20.37], [0.735, 7.73, 18.821], [5.331, 1.406, 22.987], [3.581, 8.068, 22.503], [1.83, 5.215, 24.512], [5.329, 5.215, 24.514], [5.362, 5.534, 18.922], [1.83, 1.405, 22.989], [8.831, 2.775, 24.462], [8.815, 6.665, 20.758], [1.791, 7.012, 20.907], [8.826, 5.215, 24.516], [7.078, 5.541, 22.7], [2.019, 9.597, 17.202], [7.083, 8.07, 22.502], [1.829, 8.024, 24.456], [7.082, 0.293, 22.699], [1.831, 10.465, 24.515], [3.672, 8.179, 20.455], [0.079, 4.069, 24.091], [7.413, 1.26, 14.162], [5.412, 6.942, 20.84], [7.74, 9.119, 18.377], [8.832, 1.407, 22.99], [0.078, 5.542, 22.702], [0.113, 10.143, 18.728], [9.672, 1.953, 16.484], [0.69, 0.465, 12.284], [2.885, 2.257, 16.493], [3.44, 9.079, 14.398], [8.898, 1.7, 20.646], [5.164, 0.393, 19.032], [6.356, 7.419, 15.973], [0.606, 2.385, 18.662], [5.208, 10.292, 17.593], [2.303, 10.318, 13.855], [4.346, 2.089, 10.817], [10.292, 5.176, 19.517], [1.812, 0.76, 12.97], [3.721, 3.904, 18.37], [8.135, 0.096, 14.425], [3.608, 6.74, 19.004], [3.93, 3.568, 16.638], [0.286, 1.225, 16.251], [2.116, 5.977, 15.542], [4.339, 8.671, 12.949], [7.838, 10.006, 15.581], [9.166, 5.41, 20.272], [4.847, 1.587, 13.433]]}, "structure_after_r2SCAN": {"cell_angstrom": [10.5, 10.5, 30.0], "elements": "O O O O O O Si O O O O O Si Si O O Si O O Si O O Si Si O O O Si O Si Si O O O O O Si O O O Si O O Si Si Si O Si Si Si Si Si O O Si Si O O O O O Si O O Si O O O O O O O Hf O Hf Hf O Hf Hf Hf O Hf O O O O O O O Hf Hf O Hf Hf O O O O Hf O O O Hf O O O O Hf O O O O O Hf O O O Hf Hf Hf O Hf O O O Hf Hf O O O O O O O O O O Hf Hf O O O Hf O O B O O V O V O O O O O O B O B O V O V O O B O", "tags": "110111010000111101000011111101010110011010100010111110011111100110000001211121212222122121212111212211212112111221112111122221221122122221211122111111111111111111111111", "positions_angstrom": [[9.038, 3.96, 11.103], [4.589, 4.003, 12.712], [5.738, 10.232, 6.596], [3.612, 4.715, 15.345], [9.406, 7.441, 14.834], [3.929, 10.203, 10.922], [6.43, 6.566, 7.824], [0.457, 7.382, 12.567], [1.25, 0.537, 7.709], [0.655, 1.933, 5.589], [3.642, 8.702, 7.034], [6.142, 5.999, 9.346], [6.532, 6.052, 15.601], [5.189, 6.945, 10.29], [10.063, 1.332, 9.346], [2.626, 2.059, 12.745], [0.728, 7.141, 8.225], [2.186, 1.659, 9.812], [9.621, 7.134, 5.679], [8.644, 1.46, 8.564], [10.139, 5.967, 7.983], [3.02, 0.403, 5.916], [5.531, 5.318, 12.684], [6.541, 1.26, 12.952], [7.01, 5.276, 12.037], [5.574, 5.554, 16.859], [9.023, 6.668, 10.958], [10.288, 6.586, 13.846], [0.461, 9.756, 5.484], [5.195, 9.472, 11.656], [0.999, 1.764, 8.746], [4.686, 6.234, 11.638], [2.16, 6.698, 7.573], [0.81, 7.394, 9.843], [6.996, 2.56, 12.1], [4.944, 6.432, 7.11], [1.363, 0.512, 6.093], [7.743, 2.343, 9.567], [6.443, 10.433, 12.025], [7.773, 0.113, 8.337], [3.671, 0.982, 9.939], [8.379, 9.39, 6.167], [7.587, 4.038, 18.476], [7.14, 9.61, 7.224], [4.124, 10.233, 6.974], [3.674, 7.267, 7.745], [2.123, 5.888, 17.157], [10.28, 2.947, 6.574], [10.305, 7.684, 11.098], [8.605, 5.346, 11.82], [9.923, 10.511, 12.143], [8.26, 2.55, 11.092], [1.079, 5.846, 14.594], [0.056, 8.493, 7.63], [9.87, 8.713, 6.177], [4.144, 2.499, 12.377], [9.273, 10.077, 13.557], [9.87, 9.255, 11.113], [5.734, 5.891, 14.183], [9.401, 5.39, 13.214], [10.648, 8.442, 16.78], [9.252, 5.818, 6.626], [8.962, 2.128, 7.112], [5.882, 8.334, 10.747], [1.305, 8.973, 17.674], [9.746, 4.379, 5.983], [3.961, 7.389, 9.34], [6.796, 8.162, 7.888], [7.65, 5.815, 7.032], [4.055, 0.388, 8.467], [0.745, 3.134, 7.889], [9.092, 1.291, 11.649], [6.088, 6.786, 23.017], [9.315, 4.376, 20.674], [7.946, 8.188, 20.172], [1.153, 8.836, 20.575], [6.087, 2.902, 24.49], [8.651, 8.365, 16.48], [4.337, 4.198, 24.12], [2.329, 1.176, 17.587], [2.588, 2.902, 24.493], [7.839, 9.449, 24.118], [0.838, 0.419, 22.732], [7.837, 2.948, 22.536], [9.586, 2.834, 15.517], [6.09, 8.154, 24.488], [6.087, 10.594, 24.542], [2.92, 9.649, 20.518], [4.336, 2.947, 22.535], [2.527, 5.936, 19.177], [4.338, 9.448, 24.118], [7.68, 6.859, 18.709], [7.835, 4.198, 24.12], [0.929, 3.248, 20.437], [5.96, 2.984, 16.274], [5.982, 4.316, 20.449], [4.338, 0.42, 22.728], [3.186, 7.558, 15.171], [9.586, 6.784, 23.018], [0.841, 8.199, 22.532], [4.302, 1.381, 18.963], [2.53, 1.944, 20.986], [0.838, 9.446, 24.119], [2.735, 4.396, 20.457], [4.339, 5.671, 22.731], [9.649, 9.473, 20.633], [6.018, 9.52, 20.043], [2.587, 6.784, 23.016], [7.793, 5.018, 15.698], [9.413, 1.828, 17.556], [7.502, 1.386, 19.122], [9.588, 8.153, 24.489], [9.587, 10.595, 24.547], [7.641, 3.09, 20.361], [5.978, 1.828, 20.932], [4.829, 9.862, 15.348], [0.838, 2.946, 22.538], [7.949, 3.313, 16.616], [9.397, 0.462, 19.127], [4.233, 2.93, 20.396], [1.537, 7.83, 18.832], [6.089, 1.535, 23.018], [4.339, 8.197, 22.533], [2.587, 5.344, 24.543], [6.087, 5.344, 24.545], [6.107, 5.678, 18.926], [2.588, 1.534, 23.02], [9.589, 2.903, 24.493], [9.569, 6.798, 20.765], [2.544, 7.111, 20.928], [9.584, 5.344, 24.546], [7.836, 5.67, 22.73], [2.608, 9.691, 17.071], [7.841, 8.199, 22.532], [2.587, 8.152, 24.487], [7.84, 0.422, 22.73], [2.588, 10.594, 24.546], [4.398, 8.301, 20.488], [0.837, 4.198, 24.122], [7.492, 1.054, 14.225], [6.176, 7.075, 20.848], [8.414, 9.313, 18.461], [9.59, 1.536, 23.021], [0.835, 5.67, 22.732], [0.825, 10.228, 18.72], [10.199, 1.996, 16.391], [0.944, 0.474, 12.364], [3.466, 2.453, 16.543], [3.709, 9.212, 14.48], [9.638, 1.819, 20.702], [5.893, 0.53, 19.029], [6.92, 7.56, 15.916], [1.342, 2.457, 18.731], [5.959, 10.463, 17.571], [2.571, 10.465, 13.981], [4.433, 2.17, 10.778], [11.063, 5.296, 19.579], [2.047, 0.845, 13.05], [4.302, 4.122, 18.415], [8.438, 0.088, 14.5], [4.345, 6.875, 19.024], [4.503, 3.772, 16.673], [0.889, 1.366, 16.263], [2.506, 6.025, 15.532], [4.513, 8.804, 12.978], [8.493, 10.153, 15.773], [9.914, 5.538, 20.288], [5.025, 1.572, 13.382]]}, "run_times": ["melt and quench of 2 cells with the learned potential PET-MAD, 64 runs (168 atoms): 3,073 to 8,856 s each on 4 vCPUs (AMD EPYC, Intel Xeon).", "r²SCAN relaxation, 128 runs (168 atoms): 133 to 904 s each on 16 vCPUs (AMD EPYC, Intel Xeon).", "HSE06 single point, 4 runs (168 atoms): 426 to 1,150 s each on 16 vCPUs (AMD EPYC, Intel Xeon)."]}